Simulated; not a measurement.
{"formula": "LaGdCu2O2S2", "space_group": "P4mm", "property": "refractive index and optical absorption", "method": {"name": "r²SCAN by independent particles, moved to HSE06's gap, without excitons, local fields, phonons or spin–orbit coupling", "program": "dft", "known_error": "We have no test on magnets, and in our tests on 54 other crystals with direct gaps over 1.2 eV, it missed the refractive index measured below the gap by 3% on average."}, "notes": ["In a magnet one shift for all transitions is crude, and those within an ion's own shell, which colour many such crystals, are missing. r²SCAN misplaces the f levels of La and Gd, so the transitions from or to them are unreliable.", "The onsets share the error of HSE06's gap. In our tests on 80 compounds of Cu or Ag, HSE06 missed the measured gap by 0.35 eV on average, and was usually too narrow.", "The remaining notes are on the crystal's structure and ground state.", "r²SCAN binds monovalent Cu in oxides too weakly against divalent Cu and the metal, by about 0.1 eV for each Cu atom in our test against measurement. So it makes Cu₂O unstable against CuO and Cu, though the real one is stable.", "The gap in r²SCAN is typically 20 to 30% too narrow, by our tests.", "r²SCAN can choose the wrong magnetic order, or give one to a crystal that really has none."], "structure": {"cell": {"a": 3.913, "c": 8.454}, "sites": [["La", "1a", 0, 0, 0], ["Gd", "1b", 0.5, 0.5, 0.2896], ["Cu", "2c", 0.5, 0, 0.6402], ["O", "2c", 0.5, 0, 0.1549], ["S", "1a", 0, 0, 0.4798], ["S", "1b", 0.5, 0.5, 0.808]], "relaxed_in": "r²SCAN", "starting_structure": "a calculated one from the Open Quantum Materials Database"}, "values": {"refractive_index_at_long_wavelengths": 2.52, "electronic_permittivity": 6.35, "refractive_index_at_589_nm": 2.68, "refractive_index_at_589_nm_by_polarisation": {"across c": 2.73, "along c": 2.57}, "birefringence_at_long_wavelengths": 0.109, "birefringence_at_589_nm": 0.153, "abbe_number": 11, "onset_of_direct_absorption_at_1_per_μm_eV": 2.82, "onset_above_band_gap_eV": 0.06, "onset_of_direct_absorption_at_10_per_μm_eV": 3.39, "direct_absorption_at_589_nm_per_μm": 0, "efficiency_of_an_ideal_solar_cell_0.5_μm_thick_by_direct_absorption_percent": 6.9}, "ground_state": {"method": "r²SCAN", "program": "dft", "energy_above_hull_meV_per_atom": 15, "magnetic_order": "antiferromagnetic"}, "notes_on_the_results": {"notes": ["Every transition is moved up by 0.74 eV, which makes the least direct gap 2.75 eV, as in HSE06. That is also its band gap.", "The transition across r²SCAN's least direct gap is allowed: its Kane energy 2|p|²/m is 1.32 eV, as a mean over polarisations (2.0 across c and 0.00 along c). That is summed over the 2 transitions within about 0.03 eV of the lowest.", "Some polarisation reaches 1 per μm at 2.79 eV, and at 3.22 eV all of them do, a spread of 0.43 eV. By axis, it is first reached at 2.79 eV across c and 3.22 eV along c.", "Up to 10 eV, the mean ε₂, smoothed by 0.1 eV, has peaks of 6.7 at 4.5 eV and 9.2 at 7.7 eV.", "Sunlight (AM1.5G) offers 3.5 mA/cm² above the band gap of 2.75 eV, of which a film 500 nm thick on a mirror, with no reflection at its front, absorbs 3.1. With only the radiative loss of a perfect absorber with that gap, a film's efficiency would be 6.9%."]}, "run_times": {"this_property": ["HSE06 single point with band energies (16 atoms, 32 k-points, bands at 1 k-point, spin-polarised): 27 s on 16 vCPUs (AMD EPYC).", "r²SCAN single point with independent-particle optics (16 atoms, 150 k-points, 75-point k-mesh for the optics, 193 bands, k·p interpolation between the k-points, spin-polarised): 9.1 min on 4 vCPUs (Intel Xeon).", "r²SCAN single point with independent-particle optics (16 atoms, 150 k-points, 1 k-point for the optics, 73 empty bands, spin-polarised): 8.2 min on 4 vCPUs (Intel Xeon).", "Together these used 76 vCPU-minutes."]}}